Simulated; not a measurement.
{"formula": "Mn3FeO8", "space_group": "P6_3mc", "property": "effective masses", "method": {"name": "r²SCAN+U without spin–orbit coupling or phonons, as the bare bands' conductivity masses, averaged over each edge's carriers at 300 K", "program": "The DFT code and BoltzTraP2 26.3.1"}, "notes": ["A carrier's mass is the harmonic mean over directions.", "The distance to the next band is the least at one k-point, among the states within 0.1 eV of the edge.", "A density-of-states mass is that of one band with both spins which would hold as many carriers.", "The moments are held in their order, which a real crystal may have lost at 300 K. Another order, even of nearly the same energy, can halve or double a heavy mass.", "These masses can depend strongly on the U, and with the same U two codes differed by a quarter in one of our tests. Real carriers in such a crystal may hop as small polarons, which are left out.", "The remaining notes are on the crystal's structure and ground state.", "In our tests on oxides, the gap in r²SCAN with a U missed measured ones by 0.5 eV on average, and was about as often too wide as too narrow.", "r²SCAN+U can choose the wrong magnetic order, or give one to a crystal that really has none."], "caution": "Some of these results are doubtful; see the notes after them.", "structure": {"cell": {"a": 5.677, "c": 8.851}, "sites": [["Mn", "6c", 0.1678, 0.8322, 0], ["Fe", "2b", "1/3", "2/3", 0.2792], ["O", "2a", 0, 0, 0.1044], ["O", "2b", "1/3", "2/3", 0.8909], ["O", "6c", 0.1659, 0.8341, 0.3898], ["O", "6c", 0.4801, 0.5199, 0.1245]], "relaxed_in": "r²SCAN+U (U = 1.7 eV on Mn and 2.5 eV on Fe)", "starting_structure": "a calculated one from the Alexandria database"}, "values": {"electron_mass_mₑ": 8.7, "electron_masses_by_direction_mₑ": {"in the ab plane": 6.3, "along c": 36}, "electron_density_of_states_mass_mₑ": 7.9, "effective_density_of_conduction_states_at_300_K_per_cm3": 5.6e+20, "conduction_bottom_at": "L", "distance_to_the_next_conduction_band_of_its_spin_eV": 0.07, "distance_to_the_conduction_bottom_of_the_other_spin_eV": 0.9, "hole_mass_mₑ": 14, "hole_masses_by_direction_mₑ": {"in the ab plane": 11, "along c": 25}, "hole_density_of_states_mass_mₑ": 12, "effective_density_of_valence_states_at_300_K_per_cm3": 1e+21, "valence_top_at": "L", "distance_to_the_next_valence_band_of_its_spin_eV": 0.05, "distance_to_the_valence_top_of_the_other_spin_eV": 0.22}, "ground_state": {"method": "r²SCAN+U", "program": "dft", "energy_above_hull_meV_per_atom": 95, "magnetic_order": "ferrimagnetic", "kind_of_order_is_decided_in_this_method": false}, "notes_on_the_results": {"notes": ["The gap of these bands, 0.63 eV, is well under HSE06's, 1.62, but HSE06 can overstate the gaps of such compounds, so either may be the nearer.", "The remaining notes are on the crystal's structure and ground state.", "The magnetic order is undecided, since the lowest states are too close to rank with confidence.", "In its magnetic order, a distortion shifts atoms by up to 0.08 Å, which is averaged out in the structure that is given."], "on_the_method": {"known_error": "We have no test on magnets or on bands as narrow as its electrons' and holes', whose masses depend strongly on the functional and the U, and whose real carriers often hop as small polarons."}}, "run_times": {"this_property": ["r²SCAN+U single point with band energies, 5 runs (24 atoms, 240 k-points, spin-polarised): from 22 s (bands at 1 k-point) to 2.4 min (bands at 320 k-points) on 16 vCPUs (AMD EPYC), summing to 7.1 min.", "BoltzTraP2, band interpolation and Boltzmann transport (24 atoms, 7 bands, 207 irreducible k-points): 4 s on 4 vCPUs (AMD EPYC).", "Together these used 1.9 vCPU-hours."]}}